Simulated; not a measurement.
{"formula": "VRuSb", "space_group": "F-43m", "property": "refractive index and optical absorption", "method": {"name": "r²SCAN by independent particles, moved to HSE06's gap, without excitons, local fields, phonons or spin–orbit coupling", "program": "dft", "known_error": "In our tests on 54 crystals with direct gaps over 1.2 eV, it missed the refractive index measured below the gap by 3% on average, while Abbe numbers were about a quarter too high, and absorption near the edge was often only half the measured."}, "notes": ["If p, d or f levels of Sb form a band edge, spin–orbit coupling mixes them, which can brighten a weak or forbidden transition, though not one that parity forbids.", "The onsets share the error of HSE06's gap. In our tests on 13 compounds of Ru, Rh or Os without moments, to which it gave under 2.3 eV, HSE06's gap was always wider than the measured one, by 0.35 eV on average.", "Coordinates of k are in the reciprocal axes of the conventional cell."], "caution": "Some of these results are doubtful; see the notes after them.", "structure": {"cell": {"a": 6.007}, "sites": [["V", "4a", 0, 0, 0], ["Ru", "4c", 0.25, 0.25, 0.25], ["Sb", "4b", 0.5, 0.5, 0.5]], "relaxed_in": "r²SCAN", "starting_structure": "a calculated one from the Materials Project"}, "values": {"refractive_index_at_long_wavelengths": 4.76, "electronic_permittivity": 22.6, "refractive_index_at_589_nm": 5.75, "abbe_number": null, "onset_of_direct_absorption_at_1_per_μm_eV": 1.75, "onset_above_band_gap_eV": 0.58, "onset_of_direct_absorption_at_10_per_μm_eV": 1.75, "direct_absorption_at_589_nm_per_μm": 79, "efficiency_of_an_ideal_solar_cell_0.5_μm_thick_by_direct_absorption_percent": 16.6}, "ground_state": {"method": "r²SCAN", "program": "dft", "energy_above_hull_meV_per_atom": 14, "magnetic_order": "none"}, "notes_on_the_results": {"notes": ["Every transition is moved up by 0.49 eV, which makes the least direct gap 1.75 eV, as in HSE06. The band gap in HSE06 is 1.16 eV, and without phonons nothing is absorbed between the two.", "The transition across r²SCAN's least direct gap, at a point near k = (0.77, 0.47, 0), is weak: its Kane energy 2|p|²/m is 0.56 eV, as a mean over polarisations. No transition at that point up to 3.0 eV higher has a mean Kane energy of 1 eV. But absorption is strong just above that gap, so the transition across the least direct gap doesn't describe the edge.", "Up to 9 eV, the mean ε₂, smoothed, has peaks of 45 at 1.9 eV, 28 at 4.1 eV, 8.0 at 6.7 eV and 7.1 at 8.0 eV.", "Light of 589 nm lies above the direct gap, so the index there is the real part of a complex one, which we haven't tested and which can change fast with the wavelength. The index doesn't rise from 656 nm to 486, where it is 6.64 and 3.56, so it has no Abbe number.", "Sunlight (AM1.5G) offers 41.8 mA/cm² above the band gap of 1.16 eV, of which a film 500 nm thick on a mirror, with no reflection at its front, absorbs 21.2. With only the radiative loss of a perfect absorber with that gap, a film's efficiency would be 16.6%. That counts only direct absorption. With so indirect a gap a real film also absorbs with a phonon's help, as silicon does, and could be far more efficient.", "Spin–orbit coupling, which is left out, narrows the least direct gap by 0.13 eV, and may move the onsets by as much.", "The remaining notes are on the crystal's structure and ground state.", "In r²SCAN, a gap as narrow as this crystal's is often half the real one, or less."]}, "run_times": {"this_property": ["HSE06 single point with band energies (3 atoms, 7×7×7 k-mesh, bands at 7 k-points): 73 s on 16 vCPUs (AMD EPYC).", "r²SCAN single point with independent-particle optics, 2 runs (3 atoms, 9×9×9 k-mesh): 20 s (1 k-point for the optics, 15 empty bands) and 43 s (22 empty bands) on 4 vCPUs (Intel Xeon).", "Together these used 24 vCPU-minutes."]}}